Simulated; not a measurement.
{"formula": "Pd8SnGe2", "space_group": "Immm", "property": "electric field gradients and quadrupole couplings", "method": {"name": "r²SCAN", "program": "our DFT code", "known_error": "In our tests on 74 crystals, 83 quadrupole couplings of various elements lay typically 10% from the measured ones, and within 25% four times in five, though small ones can be far off."}, "notes": ["The gradients are for atoms at rest. Vzz is the tensor's principal value of largest size. A coupling is the size of eQVzz/h, for the isotope's tabulated quadrupole moment Q (Stone, IAEA, INDC(NDS)-0833, 2021). A site's number counts its element's sites in the structure's order.", "Spin–orbit coupling is left out, which can move the gradients at and beside Sn. In our tests it moved some heavy elements' by next to nothing, and Bi's in Bi₂Se₃ by over half."], "caution": "Some of these results are doubtful; see the notes after them.", "values": {"sites": {"Pd1": {"Vzz_1e21_V_per_m2": -2.01, "asymmetry": 0.49, "isotope": "105Pd", "quadrupole_coupling_size_MHz": 32.1, "highest_NQR_line_MHz": 9.24}, "Pd2": {"Vzz_1e21_V_per_m2": -6.42, "asymmetry": 0.36, "isotope": "105Pd", "quadrupole_coupling_size_MHz": 102, "highest_NQR_line_MHz": 30.0}, "Pd3": {"Vzz_1e21_V_per_m2": 2.75, "asymmetry": 0.26, "isotope": "105Pd", "quadrupole_coupling_size_MHz": 43.9, "highest_NQR_line_MHz": 13.0}, "Sn": {"Vzz_1e21_V_per_m2": -3.73, "asymmetry": 0.75}, "Ge": {"Vzz_1e21_V_per_m2": 5.09, "asymmetry": 0.23, "Vzz_axis": "along c", "isotope": "73Ge", "quadrupole_coupling_size_MHz": 24.1, "highest_NQR_line_MHz": 4.0}}}, "structure": {"cell": {"a": 3.959, "b": 7.104, "c": 12.209}, "sites": [["Pd", "4g", 0, 0.3036, 0], ["Pd", "4i", 0, 0, 0.1487], ["Pd", "8l", 0, 0.2205, 0.3343], ["Sn", "2b", 0, 0.5, 0.5], ["Ge", "4j", 0.5, 0, 0.3223]], "relaxed_in": "r²SCAN", "starting_structure": "a calculated one from the Alexandria database"}, "ground_state": {"method": "r²SCAN", "program": "our DFT code", "energy_above_hull_meV_per_atom": 38, "magnetic_order": "none"}, "notes_on_the_results": {"notes": ["By Löwdin's projections, Ge's p orbital along the axis of Vzz holds 0.89 electrons, and the two across it 0.96 each on average. These counts move charge from anions to cations, so they compare only between sites with like neighbours, and to about 0.03 electron. In our tests an imbalance of under 0.2 electron followed the gradient poorly.", "The gradient at Pd1, Pd2 and Pd3 is what is left of large parts that cancel. In our repeats of gradients over 0.3 × 10²¹ V/m² that passed our other checks, our DFT code's and VASP's sizes differed by over a quarter at 3 of 36 sites of Pd and 12 of 55 of Pt.", "At Pd1, Pd2, Pd3 and Sn, a coarser mesh of k-points may change the gradient by up to a quarter, or by 0.04 × 10²¹ V/m² where it is small."]}, "run_times": {"this_property": ["Our DFT code, r²SCAN single point with electric field gradients (11 atoms, 1,080 k-points): 33 s on 16 vCPUs (Intel Xeon).", "Our DFT code, r²SCAN single point with electric field gradients (11 atoms, 540 k-points): 43 s on 4 vCPUs (Intel Xeon).", "Our DFT code, r²SCAN single point (11 atoms, 540 k-points): 80 s on 4 vCPUs (Intel Xeon).", "Together these used 17 vCPU-minutes."]}}